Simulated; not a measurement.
{"formula": "TiO2", "space_group": "P4_2/mnm", "property": "the gap in a hybrid whose exact exchange follows the crystal's screening at every distance", "method": {"name": "a range-separated dielectric-dependent hybrid, starting from the crystal as relaxed in r²SCAN", "program": "dft", "run_in": "DD-RSH-CAM", "in_general": "DD-RSH-CAM (Chen et al., 2018, Phys. Rev. Materials 2, 073803) has full exact exchange at short range, and at long range a share 1/ε∞, by r²SCAN. Elements beyond Ni bring spin–orbit coupling, except beside some lanthanides. Zero-point motion is omitted. On 37 semiconductors without O or Cu, at measured cells, its mean error was 0.16 eV, and plain HSE06's 0.22. Many oxides' gaps are 0.5 to 1 eV too wide. The DFT code gives the permittivity, the screening and the levels. Our own scripts fit the range, and find the band edges, taking levels between the k-mesh's points from a like hybrid of shorter range.", "caveats": ["Where a band edge is made of d levels whose shell isn't full, DD-RSH-CAM's gap can be far too wide: by 1 to 3 eV in the monoxides from MnO to NiO (Liu et al., 2020, J. Phys.: Condens. Matter 32, 015502). In our tests it is 0.7 eV too wide in TiO₂, whose shell is empty, and in LiCoO₂, whose cobalt has no moment, it is 6.5 eV where HSE06 gives 4.2."]}, "notes": ["The DFT code calculated the crystal as relaxed in r²SCAN, with no atom moved, and made its orbitals self-consistent in the dielectric-dependent hybrid DD-RSH-CAM. Here its share of exact exchange falls from 100% at short range to 14.3% at long range, and the rest is PBE's. The share is half way down when two electrons are 0.33 Å apart.", "Where a band edge is made of d levels whose shell isn't full, DD-RSH-CAM's gap can be far too wide: by 1 to 3 eV in the monoxides from MnO to NiO (Liu et al., 2020, J. Phys.: Condens. Matter 32, 015502). In our tests it is 0.7 eV too wide in TiO₂, whose shell is empty, and in LiCoO₂, whose cobalt has no moment, it is 6.5 eV where HSE06 gives 4.2."], "values": {"band_gap_by_DD-RSH-CAM_in_eV": 4.05, "excess_of_the_least_direct_gap_over_the_band_gap_by_DD-RSH-CAM_in_eV": 0, "electronic_permittivity_by_r²SCAN": 7.0, "inverse_range_of_the_screening_in_Å⁻¹": 1.44}, "structure": {"cell": {"a": 4.597, "c": 2.953}, "sites": [["Ti", "2a", 0, 0, 0], ["O", "4f", 0.3046, 0.3046, 0]], "relaxed_in": "r²SCAN", "starting_structure": "a measured one from the Crystallography Open Database"}, "notes_on_the_results": {"notes": ["The share at long range is the inverse of the electronic permittivity, which by perturbation theory in r²SCAN is 7.00, the mean of the principal values 6.58, 6.58 and 7.82.", "The inverse range, μ = 1.44 Å⁻¹, is fitted to the screening, as calculated at 264 wavevectors in the random-phase approximation on r²SCAN's bands.", "Band gap in DD-RSH-CAM, without spin–orbit coupling: 4.05 eV, direct, at Γ."]}, "run_times": {"this_calculation": ["r²SCAN DFPT permittivity and Born charges with their ground state (6 atoms, 216 k-points, 288-point k-mesh for the field's response in a reduced basis): 90 s on 4 vCPUs (Intel Xeon).", "RPA@r²SCAN dielectric matrix at one q-point with its ground state (6 atoms, 8 k-points, 560 empty bands, 150 eV screening cutoff): 5 s on 4 vCPUs (Intel Xeon).", "DD-RSH-CAM single point (6 atoms, 200 k-points): 17 s on 16 vCPUs (Intel Xeon).", "DD-RSH-CAM's screened stand-in single point with band energies (6 atoms, 200 k-points, bands at 3 k-points): 14 s on 16 vCPUs (Intel Xeon).", "Together these used 15 vCPU-minutes."]}}